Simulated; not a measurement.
{"formula": "Cs3Ca2NpS6", "space_group": "C2/m", "property": "Mössbauer parameters", "of": {"nucleus": "237Np"}, "method": {"name": "r²SCAN+rVV10", "program": "dft", "known_error": "In our tests its isomer shifts missed 6 measured ones by 6 mm/s on average, of a range of 92."}, "notes": ["The parameters are for atoms at rest. They are calculated with harder PAW data than usual. Velocities are for the γ ray of 59.54 keV. The coupling is eQVzz, for the ground level's tabulated quadrupole moment Q of +3886 mb (Stone, IAEA, INDC(NDS)-0833, 2021).", "The isomer shift is against NpAl₂, from the density at the nucleus by a straight line that is fitted to the measured shifts of 6 sites. So few sites, of which only one is in a metal, make the known error itself unsure. The one of Np(VI) was missed by 16 mm/s when it was left out of the fit. We haven't compared this nucleus's calculated couplings with measured ones.", "Spin–orbit coupling is left out, which can move the gradients at and beside Np. In our tests it moved some heavy elements' by next to nothing, and Bi's in Bi₂Se₃ by over half.", "The gradients are those of the magnetic state, whose order, uneven filling of the orbitals or slight distortion can give a site a gradient or an asymmetry that the structure's symmetry forbids.", "The remaining notes are on the crystal's structure and ground state.", "A partly filled 5f shell has several states in r²SCAN, and a calculation can end in one that is up to 0.1 eV per atom above the lowest, with another gap and another ranking of the magnetic orders.", "The ground state's moments on neptunium are the spins alone, without the orbital moments that spin–orbit coupling brings. The real moments on neptunium, and their order, may be quite different, or they may vanish.", "r²SCAN puts the filled 5f levels of neptunium too high and the empty ones too low, so the real gap may be much wider than r²SCAN's.", "r²SCAN+rVV10 can choose the wrong magnetic order, or give one to a crystal that really has none."], "caution": "The crystal's structure or ground state is in some doubt; see the notes after the results.", "structure": {"cell": {"a": 7.109, "b": 12.33, "c": 8.315, "beta": 106.53}, "sites": [["Cs", "2a", 0, 0, 0], ["Cs", "4g", 0, 0.3253, 0], ["Ca", "4h", 0, 0.1658, 0.5], ["Np", "2d", 0, 0.5, 0.5], ["S", "4i", 0.2529, 0, 0.6863], ["S", "8j", 0.2151, 0.3446, 0.6813]], "relaxed_in": "r²SCAN+rVV10", "starting_structure": "a calculated one from the Alexandria database"}, "values": {"sites": {"Np": {"isomer_shift_mm_per_s": -20, "quadrupole_coupling_mm_per_s": null}}}, "ground_state": {"method": "r²SCAN+rVV10", "program": "dft", "energy_above_hull_meV_per_atom": 15, "magnetic_order": "ferromagnetic", "kind_of_order_is_decided_in_this_method": false}, "notes_on_the_results": {"notes": ["At Np the calculation gives a quadrupole coupling eQVzz of +13.62 mm/s, from Vzz = +6.96 at 52° to its shortest bond (to S) and η = 0.39, with Vzz in 10²¹ V/m².", "No quadrupole coupling is given as a value, since the f shell may be partly filled, and this calculation can't be relied on for which of its orbitals are filled.", "No hyperfine field is given, since at Np it usually comes mostly from the 5f electrons' orbital moment, which needs spin–orbit coupling.", "The remaining notes are on the crystal's structure and ground state.", "The magnetic order is undecided, since the lowest states are too close to rank with confidence.", "The gap depends on the order: in r²SCAN+rVV10 and on the same k-points, another state, with opposed spins and no net moment, has a gap that is 0.08 eV wider.", "A distortion to a lower symmetry strains the crystal by up to 0.3% and shifts atoms by up to 0.01 Å, which is averaged out in the structure that is given."]}, "run_times": {"this_property": ["r²SCAN+rVV10 single point with electric field gradients (24 atoms, 64 k-points, spin-polarised, 800 eV cutoff): 8.0 min on 16 vCPUs (Intel Xeon)."]}}